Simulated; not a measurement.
{"formula": "Rb2Li4BiSb", "space_group": "Pmm2", "property": "refractive index and optical absorption", "method": {"name": "r²SCAN with spin–orbit coupling, by independent particles, with the shift that would give HSE06's gap without the coupling, and without excitons, local fields or phonons", "program": "dft", "known_error": "In our tests it missed 15 measured gaps of compounds of Tl, Pb or Bi by 0.4 eV on average, mostly too low, and eight refractive indices were 4% too high."}, "notes": ["Each transition is smeared by 0.1 eV, which limits how well an onset is placed.", "The remaining notes are on the crystal's structure and ground state.", "Without spin–orbit coupling, the gap in r²SCAN+rVV10 of a compound of Pb, Bi or Po can be far wider than the real one, as it is in PbTe and Bi₂Te₃.", "With spin–orbit coupling a gap in r²SCAN+rVV10 is usually too narrow, so it needn't be nearer the real one than the gap without."], "caution": "Some of these results are doubtful; see the notes after them.", "structure": {"cell": {"a": 4.821, "b": 7.353, "c": 6.734}, "sites": [["Rb", "1a", 0, 0, 0], ["Rb", "1d", 0.5, 0.5, 0.2155], ["Li", "2g", 0, 0.1893, 0.5109], ["Li", "2h", 0.5, 0.3047, 0.6962], ["Bi", "1b", 0, 0.5, 0.7677], ["Sb", "1c", 0.5, 0, 0.4484]], "relaxed_in": "r²SCAN+rVV10", "starting_structure": "a calculated one from the Open Quantum Materials Database"}, "values": {"refractive_index_at_long_wavelengths": 2.6, "electronic_permittivity": 6.73, "refractive_index_at_589_nm": 3.12, "refractive_index_at_589_nm_by_polarisation": {"along a": 3.08, "along b": 3.09, "along c": 3.22}, "birefringence_at_long_wavelengths": 0.045, "birefringence_at_589_nm": 0.136, "abbe_number": null, "onset_of_direct_absorption_at_1_per_μm_eV": 1.27, "onset_above_band_gap_eV": 0.38, "onset_of_direct_absorption_at_10_per_μm_eV": 2.25, "direct_absorption_at_589_nm_per_μm": 7.4, "efficiency_of_an_ideal_solar_cell_0.5_μm_thick_by_direct_absorption_percent": 22.4}, "ground_state": {"method": "r²SCAN+rVV10", "program": "dft", "energy_above_hull_meV_per_atom": 1, "magnetic_order": "none"}, "notes_on_the_results": {"notes": ["Every transition is moved up by 0.09 eV, which without the coupling would make the least direct gap 1.07 eV, as in HSE06. The coupling narrows r²SCAN's least direct gap by 0.18 eV, to 0.80 eV, which the shift makes 0.89 eV. It narrows r²SCAN's band gap by 0.18 eV, and the same change turns the 1.07 eV in HSE06 into 0.89 eV.", "Direct absorption that is under 1 per μm, but can still matter in a thick piece, begins at the least direct gap of 0.89 eV.", "Some polarisation reaches 1 per μm at 0.99 eV, and at 1.51 eV all of them do, a spread of 0.51 eV. By axis, it is first reached at 0.99 eV along a, 1.27 eV along b and 1.51 eV along c. In between, the strongest absorption falls back to 1.2 per μm, at 1.20 eV.", "Up to 8 eV, the mean ε₂, smoothed by 0.1 eV, has a peak of 11 at 3.3 eV.", "Light of 589 nm lies above the direct gap, so the index there is the real part of a complex one, which we haven't tested and which can change fast with the wavelength. The mean index rises by 0.3148 from 656 to 486 nm, for an Abbe number of 6.8, which doesn't count, since the crystal absorbs at or near those wavelengths.", "Sunlight (AM1.5G) offers 52.1 mA/cm² above the band gap of 0.89 eV, of which a film 500 nm thick on a mirror, with no reflection at its front, absorbs 40.8. With only the radiative loss of a perfect absorber with that gap, a film's efficiency would be 22.4%.", "Without the coupling, by the same functional and shift, absorption would reach 1 per μm at 1.65 eV, which is 0.58 eV above its band gap of 1.07 eV; the spread between polarisations would be 0.79 eV; at 589 nm the absorption would be 4.6 per μm and the index 3.13; a film's efficiency would be 22.0%."]}, "run_times": {"this_property": ["r²SCAN single point, 2 runs (8 atoms): 9 s (54 k-points) and 12 s (160 k-points) on 4 vCPUs (Intel Xeon).", "r²SCAN single point with band energies (8 atoms, 120 k-points, bands at 116 k-points): 5 s on 16 vCPUs (AMD EPYC).", "r²SCAN single point with band energies (8 atoms, 120 k-points, bands at 4 k-points): 14 s on 4 vCPUs (Intel Xeon).", "HSE06 single point (8 atoms, 64 k-points): 9 s on 16 vCPUs (AMD EPYC).", "r²SCAN+SOC single point with band energies (8 atoms, 72 k-points, with a search for the band edges over many further k-points): 10 s on 16 vCPUs (Intel Xeon).", "r²SCAN+SOC single point with independent-particle optics (8 atoms, 180 k-points, 4,860-point k-mesh for the optics, 146 bands): 4.3 min on 16 vCPUs (AMD EPYC).", "r²SCAN single point with independent-particle optics (8 atoms, 180 k-points, 4,860-point k-mesh for the optics, 73 bands): 45 s on 16 vCPUs (AMD EPYC).", "r²SCAN single point with independent-particle optics (8 atoms, 144 k-points, 72-point k-mesh for the optics, 73 bands, k·p interpolation between the k-points): 47 s on 4 vCPUs (Intel Xeon).", "Together these used 92 vCPU-minutes."]}}